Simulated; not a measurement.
{"formula": "Cu2F3", "space_group": "P-1", "property": "magnetic ordering temperature, exchange couplings and magnons", "method": {"name": "r²SCAN+U (U = 3 eV on Cu) fit to collinear orders' energies, with a classical Monte Carlo", "program": "The DFT code and UppASD 6.0.2", "known_error": "Our tests had too few crystals with such spins to give its error."}, "notes": ["These values belong to the calculated collinear order, which may well not be the real one, and another order would have others.", "The couplings are from the energies of collinear orders, with the relaxed crystal held. 25 runs were made, in cells of up to 40 atoms. The k-meshes have 40 to 80 points.", "The Curie–Weiss temperature is much rougher than an ordering temperature, and can have the wrong sign where couplings compete.", "With the same couplings, quantum spins S would have mean-field and Curie–Weiss temperatures (S + 1)/S times as large as these classical ones.", "With a U the couplings and magnons may still be too strong. Classical spins order too low, which can hide that in the temperature.", "An element's sites are numbered as they come in the structure.", "The remaining notes are on the crystal's structure and ground state.", "In our tests on five chlorides and bromides, the gap in r²SCAN with a U was up to 1.5 eV too narrow. We have tested no fluoride, whose gap may be several eV too narrow.", "r²SCAN+U can choose the wrong magnetic order, or give one to a crystal that really has none.", "With a U, an order of the d orbitals can distort a crystal far more than it really does."], "caution": "The crystal's structure or ground state is in some doubt; see the notes after the results.", "structure": {"cell": {"a": 5.23, "b": 5.231, "c": 5.704, "alpha": 63.46, "beta": 76.77, "gamma": 64.16}, "sites": [["Cu", "2i", 0.0053, 0.2664, 0.3953], ["Cu", "2i", 0.3356, 0.8263, 0.0094], ["F", "2i", 0.0237, 0.7286, 0.2411], ["F", "2i", 0.3279, 0.6364, 0.7973], ["F", "2i", 0.3607, 0.0332, 0.2065]], "relaxed_in": "r²SCAN+U (U = 3 eV on Cu)", "starting_structure": "a calculated one from the Alexandria database"}, "values": {"curie_temperature_K": null}, "ground_state": {"method": "r²SCAN+U", "program": "dft", "energy_above_hull_meV_per_atom": 111, "magnetic_order": "ferromagnetic"}, "notes_on_the_results": {"notes": ["Without a U, this fit gave KCuF₃ five times its measured temperature, so with spins on Cu none of the figures below is given as a value.", "They are fitted to E = −Σ J e·e over pairs of unit vectors, so a positive J favours parallel spins. There are 16 couplings, out to 6.9 Å, which take in those of longer bonds. Of the couplings, 7 are too small to tell from none, and taken as none. The fit has no separate term for 2 bonds within that reach, the shortest at 6.32 Å, so their couplings are either missing or taken in by others. The fit misses the energies by 0.04 meV per spin, where those energies span 2.2 meV per spin. So large a misfit could hide weak couplings that matter, so the results are rough. The spins are Cu2 1.0 μB, by the orders' net moments. One of the orders lies 0.52 meV per spin below the calculated order.", "The chief couplings in meV, each with the first atom's number of such neighbours: Cu2–Cu2 +1.25 (1 at 2.96 Å), +0.32 (1 at 3.17 Å), +0.08 (2 at 5.23 Å), −0.02 (2 at 5.23 Å), −0.10 (1 at 5.36 Å), +0.13 (2 at 5.70 Å), −0.27 (1 at 5.91 Å), −0.22 (1 at 6.30 Å), +0.07 (2 at 6.80 Å).", "All of one atom's couplings add up to: Cu2 +1.49 meV.", "Cooled in UppASD, the model ends in another collinear order, 0.54 meV per spin below this order. That gain is 42.1% of the cooled state's energy. In that state the Cu2–Cu2 pairs at 5.91 Å that are parallel in this order have a mean cosine of −1.00, and the Cu2–Cu2 pairs at 6.30 Å that are parallel in this order have a mean cosine of −1.00.", "In a classical Monte Carlo (UppASD) the cooled state orders at 6.1 K, against 9.9 K in mean field. That state isn't the collinear order that was calculated. The Curie–Weiss temperature is +5.8 K for these classical spins.", "The remaining notes are on the crystal's structure and ground state.", "The crystal's relaxation began in space group R-3c with 10 atoms in the primitive cell, and didn't keep that symmetry.", "The lowest calculated mixture of competing phases rests on the fitted energy of Cu, with which that metal's compounds are usually off by 0.1 eV for each of its atoms, and seldom by over 0.3. Alloys and other metal-rich compounds of Cu are left out in r²SCAN+U, and one of them might lower the mixture."]}, "run_times": {"this_property": ["r²SCAN+U single point, 25 runs (spin-polarised): from 17 s (20 atoms, 80 k-points) to 65 s (40 atoms, 48 k-points) on 16 vCPUs (AMD EPYC), summing to 16 min.", "UppASD, classical Heisenberg Monte Carlo temperature scan with the model's ground state (4 spins and 26 couplings per cell, supercells of some thousands of spins): 36 s on 16 vCPUs (Intel Xeon).", "Together these used 4.3 vCPU-hours."]}}